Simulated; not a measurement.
{"material": "amorphous Y₀.₆Ta₀.₄O₁.₉ on GaN", "family": "amorphous insulators on GaN and silicon carbide", "design": {"channel": "GaN", "host": "Y", "guest": "Ta", "share": 0.4, "nitrogen": 0}, "what": "one periodic stack of amorphous Y₀.₆Ta₀.₄O₁.₉ and GaN(0001), with two interfaces", "formula": "Ga120Ta14Y22H18N120O77", "method": "Quenched from the melt with the learned potential PET-MAD, and partly relaxed in r²SCAN with the channel's inner planes held. The barriers use this stack's line-up, HSE06 edges for the channel, and dielectric-dependent PBE0 edges for the vibrating glass. The channel is two mirrored halves, whose backs are capped with hydrogen and face each other across a gap.", "check_against_measurements": {"summary": "Barriers for holes were compared with 18 photoemission values from three groups, mostly of simple oxides on GaN. A change of insulator within one group's values was 0.63 eV off, against 1.03 eV for predicting no change, but among the metal oxides alone it was hardly better than predicting no change. Barriers for electrons failed the same check (1.6 eV off, no better than no change), and oxynitrides, the interface's own dipole and the other properties are unchecked.", "properties": {"barrier for holes": {"bar": "missed, with an error in a change of 0.63 eV, where 0.5 was allowed and predicting no change gives 1.03", "least_change_taken_as_resolved": "0.65 eV"}}, "failed": {"barrier for electrons": "an error in a change of 1.63 eV, against a bar of 0.50 and 1.60 for predicting no change"}}, "known_limit": "Against 12 measured cases on GaN and SiC, ten of this method's conduction edges were within about 0.8 eV, as often high as low. MgO's was about 3 eV too low, and that of an oxide of Al and Ti 1.5 eV too high. So a change in the barrier for electrons between insulators was no better than predicting none.", "caveats": ["By our own rule, a cell is partly crystallised if its cations' strongest Bragg peak is over half a perfect crystal's. Glassy ones have 0.15 to 0.4 of it, and some lie between.", "The hybrid's gaps of these glasses can miss those of real films by about 2 eV either way. Silica's is 9.9 eV against a measured 8.9 (Afanas'ev and Stesmans, 2000), and MgO's barriers on GaN are 2.3 eV for holes and 0.1 for electrons, against a measured 1.2 and 2.8 (Supardan and colleagues, 2019)."], "quench_ps": 13.8, "partly_crystallised": false, "strongest_bragg_peak_of_the_cations": 0.364, "barriers_ev": {"electrons": 1.652, "holes": 1.035}, "r2scan_gap_at_one_k_point_ev": 2.43, "largest_force_left_ev_angstrom": 0.06, "structure_from_learned_potential": {"lattice_angstrom": [[9.567, 5.524, 0.0], [-9.567, 5.524, 0.0], [0.0, 0.0, 45.187]], "sites_fractional": [["Ga", 0.0076, 0.5033, 0.6205], ["Ga", 0.1682, 0.8338, 0.6166], ["Ga", 0.0068, 0.0034, 0.6214], ["Ga", 0.1732, 0.3369, 0.6202], ["Ga", 0.3377, 0.6698, 0.6196], ["Ga", 0.344, 0.1672, 0.6215], ["Ga", 0.5043, 0.4967, 0.6207], ["Ga", 0.673, 0.8399, 0.6211], ["Ga", 0.5064, 0.0013, 0.6223], ["Ga", 0.6729, 0.3355, 0.6224], ["Ga", 0.8355, 0.6682, 0.62], ["Ga", 0.839, 0.1728, 0.6221], ["N", 0.1699, 0.6667, 0.6053], ["N", 0.3393, 0.0002, 0.6064], ["N", 0.1756, 0.1692, 0.608], ["N", 0.3411, 0.5034, 0.6066], ["N", 0.505, 0.8353, 0.6065], ["N", 0.5077, 0.3341, 0.6062], ["N", 0.6688, 0.6688, 0.6073], ["N", 0.8416, 0.0072, 0.6077], ["N", 0.6708, 0.1692, 0.6075], ["N", 0.8383, 0.5022, 0.6074], ["N", 0.0, 0.8353, 0.6054], ["N", 0.005, 0.3352, 0.6066], ["Ga", 0.1668, 0.6658, 0.5626], ["Ga", 0.3353, 0.0009, 0.5633], ["Ga", 0.1681, 0.1669, 0.564], ["Ga", 0.3347, 0.5006, 0.5634], ["Ga", 0.5007, 0.8339, 0.5636], ["Ga", 0.5013, 0.3334, 0.5634], ["Ga", 0.6665, 0.667, 0.5638], ["Ga", 0.8346, 0.0013, 0.564], ["Ga", 0.667, 0.167, 0.5641], ["Ga", 0.8336, 0.4998, 0.5638], ["Ga", 0.9992, 0.8337, 0.5628], ["Ga", 0.0002, 0.3331, 0.5635], ["N", 0.0, 0.5, 0.5493], ["N", 0.1667, 0.8333, 0.5493], ["N", 0.0, 0.0, 0.5493], ["N", 0.1667, 0.3333, 0.5493], ["N", 0.3333, 0.6667, 0.5493], ["N", 0.3333, 0.1667, 0.5493], ["N", 0.5, 0.5, 0.5493], ["N", 0.6667, 0.8333, 0.5493], ["N", 0.5, 0.0, 0.5493], ["N", 0.6667, 0.3333, 0.5493], ["N", 0.8333, 0.6667, 0.5493], ["N", 0.8333, 0.1667, 0.5493], ["Ga", 0.0, 0.5, 0.506], ["Ga", 0.1667, 0.8333, 0.506], ["Ga", 0.0, 0.0, 0.506], ["Ga", 0.1667, 0.3333, 0.506], ["Ga", 0.3333, 0.6667, 0.506], ["Ga", 0.3333, 0.1667, 0.506], ["Ga", 0.5, 0.5, 0.506], ["Ga", 0.6667, 0.8333, 0.506], ["Ga", 0.5, 0.0, 0.506], ["Ga", 0.6667, 0.3333, 0.506], ["Ga", 0.8333, 0.6667, 0.506], ["Ga", 0.8333, 0.1667, 0.506], ["N", 0.1667, 0.6667, 0.4918], ["N", 0.3333, 1.0, 0.4918], ["N", 0.1667, 0.1667, 0.4918], ["N", 0.3333, 0.5, 0.4918], ["N", 0.5, 0.8333, 0.4918], ["N", 0.5, 0.3333, 0.4918], ["N", 0.6667, 0.6667, 0.4918], ["N", 0.8333, 1.0, 0.4918], ["N", 0.6667, 0.1667, 0.4918], ["N", 0.8333, 0.5, 0.4918], ["N", 0.0, 0.8333, 0.4918], ["N", 1.0, 0.3333, 0.4918], ["Ga", 0.1667, 0.6667, 0.4485], ["Ga", 0.3333, 1.0, 0.4485], ["Ga", 0.1667, 0.1667, 0.4485], ["Ga", 0.3333, 0.5, 0.4485], ["Ga", 0.5, 0.8333, 0.4485], ["Ga", 0.5, 0.3333, 0.4485], ["Ga", 0.6667, 0.6667, 0.4485], ["Ga", 0.8333, 1.0, 0.4485], ["Ga", 0.6667, 0.1667, 0.4485], ["Ga", 0.8333, 0.5, 0.4485], ["Ga", 0.0, 0.8333, 0.4485], ["Ga", 1.0, 0.3333, 0.4485], ["N", 0.0, 0.5, 0.4343], ["N", 0.1667, 0.8333, 0.4343], ["N", 0.0, 0.0, 0.4343], ["N", 0.1667, 0.3333, 0.4343], ["N", 0.3333, 0.6667, 0.4343], ["N", 0.3333, 0.1667, 0.4343], ["N", 0.5, 0.5, 0.4343], ["N", 0.6667, 0.8333, 0.4343], ["N", 0.5, 0.0, 0.4343], ["N", 0.6667, 0.3333, 0.4343], ["N", 0.8333, 0.6667, 0.4343], ["N", 0.8333, 0.1667, 0.4343], ["Ga", 0.0, 0.5, 0.391], ["Ga", 0.1667, 0.8333, 0.391], ["Ga", 0.0, 0.0, 0.391], ["Ga", 0.1667, 0.3333, 0.391], ["Ga", 0.3333, 0.6667, 0.391], ["Ga", 0.3333, 0.1667, 0.391], ["Ga", 0.5, 0.5, 0.391], ["Ga", 0.6667, 0.8333, 0.391], ["Ga", 0.5, 0.0, 0.391], ["Ga", 0.6667, 0.3333, 0.391], ["Ga", 0.8333, 0.6667, 0.391], ["Ga", 0.8333, 0.1667, 0.391], ["N", 0.1667, 0.6667, 0.3769], ["N", 0.3333, 1.0, 0.3769], ["N", 0.1667, 0.1667, 0.3769], ["N", 0.3333, 0.5, 0.3769], ["N", 0.5, 0.8333, 0.3769], ["N", 0.5, 0.3333, 0.3769], ["N", 0.6667, 0.6667, 0.3769], ["N", 0.8333, 1.0, 0.3769], ["N", 0.6667, 0.1667, 0.3769], ["N", 0.8333, 0.5, 0.3769], ["N", 0.0, 0.8333, 0.3769], ["N", 1.0, 0.3333, 0.3769], ["H", 0.3333, 1.0, 0.3543], ["H", 0.1667, 0.1667, 0.3543], ["H", 0.3333, 0.5, 0.3543], ["H", 0.5, 0.8333, 0.3543], ["H", 0.6667, 0.6667, 0.3543], ["H", 0.6667, 0.1667, 0.3543], ["H", 0.8333, 0.5, 0.3543], ["H", 0.0, 0.8333, 0.3543], ["H", 1.0, 0.3333, 0.3543], ["Ga", 0.993, 0.5009, 0.0034], ["Ga", 0.1674, 0.835, 0.9991], ["Ga", 0.0013, 0.0004, 0.9979], ["Ga", 0.1644, 0.3356, 0.0027], ["Ga", 0.3327, 0.6688, 0.003], ["Ga", 0.338, 0.1653, 0.9995], ["Ga", 0.487, 0.4928, 0.0014], ["Ga", 0.6711, 0.8357, 0.9992], ["Ga", 0.5001, 0.0024, 0.9992], ["Ga", 0.6629, 0.3394, 0.9981], ["Ga", 0.8263, 0.6647, 0.998], ["Ga", 0.8342, 0.1668, 0.9998], ["N", 0.1645, 0.6689, 0.0146], ["N", 0.3329, 0.9977, 0.0144], ["N", 0.1689, 0.1681, 0.0127], ["N", 0.327, 0.5017, 0.0164], ["N", 0.5017, 0.8363, 0.0134], ["N", 0.4973, 0.3309, 0.0151], ["N", 0.66, 0.6633, 0.0135], ["N", 0.8373, 0.0018, 0.0142], ["N", 0.666, 0.1702, 0.0127], ["N", 0.828, 0.502, 0.0144], ["N", 0.9977, 0.8317, 0.0125], ["N", 0.9969, 0.3345, 0.0153], ["Ga", 0.1666, 0.6677, 0.0579], ["Ga", 0.3335, 0.9996, 0.0574], ["Ga", 0.167, 0.166, 0.0569], ["Ga", 0.333, 0.5002, 0.0588], ["Ga", 0.5013, 0.8347, 0.0572], ["Ga", 0.5, 0.3325, 0.0576], ["Ga", 0.6662, 0.6664, 0.0569], ["Ga", 0.8343, 0.0003, 0.0571], ["Ga", 0.6667, 0.1676, 0.0565], ["Ga", 0.8314, 0.5002, 0.0575], ["Ga", 0.9994, 0.8329, 0.0565], ["Ga", 0.9991, 0.3329, 0.0581], ["N", 0.0, 0.5, 0.0716], ["N", 0.1667, 0.8333, 0.0716], ["N", 0.0, 0.0, 0.0716], ["N", 0.1667, 0.3333, 0.0716], ["N", 0.3333, 0.6667, 0.0716], ["N", 0.3333, 0.1667, 0.0716], ["N", 0.5, 0.5, 0.0716], ["N", 0.6667, 0.8333, 0.0716], ["N", 0.5, 0.0, 0.0716], ["N", 0.6667, 0.3333, 0.0716], ["N", 0.8333, 0.6667, 0.0716], ["N", 0.8333, 0.1667, 0.0716], ["Ga", 0.0, 0.5, 0.115], ["Ga", 0.1667, 0.8333, 0.115], ["Ga", 0.0, 0.0, 0.115], ["Ga", 0.1667, 0.3333, 0.115], ["Ga", 0.3333, 0.6667, 0.115], ["Ga", 0.3333, 0.1667, 0.115], ["Ga", 0.5, 0.5, 0.115], ["Ga", 0.6667, 0.8333, 0.115], ["Ga", 0.5, 0.0, 0.115], ["Ga", 0.6667, 0.3333, 0.115], ["Ga", 0.8333, 0.6667, 0.115], ["Ga", 0.8333, 0.1667, 0.115], ["N", 0.1667, 0.6667, 0.1291], ["N", 0.3333, 1.0, 0.1291], ["N", 0.1667, 0.1667, 0.1291], ["N", 0.3333, 0.5, 0.1291], ["N", 0.5, 0.8333, 0.1291], ["N", 0.5, 0.3333, 0.1291], ["N", 0.6667, 0.6667, 0.1291], ["N", 0.8333, 1.0, 0.1291], ["N", 0.6667, 0.1667, 0.1291], ["N", 0.8333, 0.5, 0.1291], ["N", 0.0, 0.8333, 0.1291], ["N", 1.0, 0.3333, 0.1291], ["Ga", 0.1667, 0.6667, 0.1724], ["Ga", 0.3333, 1.0, 0.1724], ["Ga", 0.1667, 0.1667, 0.1724], ["Ga", 0.3333, 0.5, 0.1724], ["Ga", 0.5, 0.8333, 0.1724], ["Ga", 0.5, 0.3333, 0.1724], ["Ga", 0.6667, 0.6667, 0.1724], ["Ga", 0.8333, 1.0, 0.1724], ["Ga", 0.6667, 0.1667, 0.1724], ["Ga", 0.8333, 0.5, 0.1724], ["Ga", 0.0, 0.8333, 0.1724], ["Ga", 1.0, 0.3333, 0.1724], ["N", 0.0, 0.5, 0.1866], ["N", 0.1667, 0.8333, 0.1866], ["N", 0.0, 0.0, 0.1866], ["N", 0.1667, 0.3333, 0.1866], ["N", 0.3333, 0.6667, 0.1866], ["N", 0.3333, 0.1667, 0.1866], ["N", 0.5, 0.5, 0.1866], ["N", 0.6667, 0.8333, 0.1866], ["N", 0.5, 0.0, 0.1866], ["N", 0.6667, 0.3333, 0.1866], ["N", 0.8333, 0.6667, 0.1866], ["N", 0.8333, 0.1667, 0.1866], ["Ga", 0.0, 0.5, 0.2299], ["Ga", 0.1667, 0.8333, 0.2299], ["Ga", 0.0, 0.0, 0.2299], ["Ga", 0.1667, 0.3333, 0.2299], ["Ga", 0.3333, 0.6667, 0.2299], ["Ga", 0.3333, 0.1667, 0.2299], ["Ga", 0.5, 0.5, 0.2299], ["Ga", 0.6667, 0.8333, 0.2299], ["Ga", 0.5, 0.0, 0.2299], ["Ga", 0.6667, 0.3333, 0.2299], ["Ga", 0.8333, 0.6667, 0.2299], ["Ga", 0.8333, 0.1667, 0.2299], ["N", 0.1667, 0.6667, 0.2441], ["N", 0.3333, 1.0, 0.2441], ["N", 0.1667, 0.1667, 0.2441], ["N", 0.3333, 0.5, 0.2441], ["N", 0.5, 0.8333, 0.2441], ["N", 0.5, 0.3333, 0.2441], ["N", 0.6667, 0.6667, 0.2441], ["N", 0.8333, 1.0, 0.2441], ["N", 0.6667, 0.1667, 0.2441], ["N", 0.8333, 0.5, 0.2441], ["N", 0.0, 0.8333, 0.2441], ["N", 1.0, 0.3333, 0.2441], ["H", 0.3333, 1.0, 0.2666], ["H", 0.1667, 0.1667, 0.2666], ["H", 0.3333, 0.5, 0.2666], ["H", 0.5, 0.8333, 0.2666], ["H", 0.6667, 0.6667, 0.2666], ["H", 0.6667, 0.1667, 0.2666], ["H", 0.8333, 0.5, 0.2666], ["H", 0.0, 0.8333, 0.2666], ["H", 1.0, 0.3333, 0.2666], ["O", 0.0002, 0.5129, 0.9615], ["O", 0.6572, 0.4857, 0.8881], ["O", 0.0134, 0.4927, 0.6619], ["Y", 0.8635, 0.0244, 0.9281], ["O", 0.4876, 0.9603, 0.7235], ["O", 0.2784, 0.7921, 0.7653], ["O", 0.4054, 0.3348, 0.9088], ["Y", 0.3228, 0.863, 0.6882], ["O", 0.7987, 0.225, 0.7194], ["O", 0.1948, 0.0056, 0.9085], ["O", 0.0529, 0.1891, 0.903], ["O", 0.0562, 0.7888, 0.8091], ["Y", 0.6697, 0.1048, 0.8666], ["O", 0.8289, 0.3001, 0.8943], ["O", 0.1831, 0.8447, 0.9571], ["O", 0.1553, 0.2999, 0.7514], ["O", 0.8424, 0.6833, 0.6618], ["O", 0.3133, 0.6723, 0.6604], ["O", 0.5248, 0.4755, 0.6612], ["Y", 0.5426, 0.3327, 0.809], ["O", 0.8406, 0.1723, 0.9594], ["Y", 0.0685, 0.9207, 0.8615], ["Y", 0.598, 0.5271, 0.9344], ["O", 0.515, 0.986, 0.6625], ["O", 0.3876, 0.6089, 0.7724], ["Y", 0.595, 0.1271, 0.7574], ["Ta", 0.7176, 0.4717, 0.7454], ["O", 0.8475, 0.8162, 0.8343], ["O", 0.7944, 0.5355, 0.8229], ["Ta", 0.5042, 0.2976, 0.88], ["Ta", 0.4407, 0.7796, 0.7504], ["O", 0.8163, 0.8318, 0.7772], ["Y", 0.8503, 0.4919, 0.8726], ["O", 0.4001, 0.2812, 0.8477], ["Ta", 0.3308, 0.9851, 0.9309], ["O", 0.7035, 0.3522, 0.6646], ["Y", 0.684, 0.0068, 0.6932], ["O", 0.128, 0.0794, 0.8247], ["Ta", 0.9644, 0.2582, 0.7479], ["O", 0.2483, 0.8977, 0.853], ["O", 0.1458, 0.3475, 0.9603], ["O", 0.5516, 0.6726, 0.9076], ["Y", 0.395, 0.4316, 0.7465], ["O", 0.5216, 0.5998, 0.8303], ["Y", 0.9872, 0.8023, 0.93], ["O", 0.8784, 0.8665, 0.8971], ["Y", 0.5102, 0.8144, 0.9316], ["O", 0.0122, 0.4903, 0.8456], ["O", 0.4285, 0.4477, 0.9635], ["Y", 0.6697, 0.749, 0.8673], ["O", 0.3369, 0.1311, 0.9588], ["O", 0.6716, 0.0072, 0.9084], ["O", 0.5954, 0.2827, 0.7228], ["Ta", 0.8707, 0.7093, 0.8033], ["O", 0.3816, 0.5294, 0.7042], ["O", 0.4815, 0.1103, 0.7981], ["O", 0.8742, 0.8206, 0.7136], ["Y", 0.6957, 0.2087, 0.9352], ["Ta", 0.167, 0.1909, 0.7917], ["Ta", 0.0018, 0.8287, 0.6809], ["O", 0.6021, 0.5042, 0.7723], ["O", 0.0281, 0.9903, 0.6624], ["Ta", 0.1484, 0.5071, 0.9451], ["O", 0.9676, 0.1067, 0.7792], ["O", 0.8982, 0.0692, 0.7252], ["O", 0.4974, 0.138, 0.9019], ["O", 0.8124, 0.6628, 0.9571], ["Y", 0.3046, 0.9047, 0.8073], ["O", 0.8613, 0.1895, 0.8369], ["Y", 0.0469, 0.327, 0.8692], ["O", 0.4049, 0.1767, 0.6602], ["Y", 0.6309, 0.6758, 0.6893], ["O", 0.7089, 0.3476, 0.7759], ["O", 0.5655, 0.91, 0.7778], ["O", 0.0119, 0.7042, 0.8871], ["O", 0.3218, 0.7197, 0.8241], ["Y", 0.2184, 0.2154, 0.9345], ["Ta", 0.2241, 0.5115, 0.687], ["O", 0.0062, 0.4316, 0.7682], ["O", 0.0195, 0.0062, 0.9569], ["O", 0.687, 0.8551, 0.6615], ["Ta", 0.9404, 0.9482, 0.7471], ["O", 0.6473, 0.2892, 0.8503], ["Ta", 0.3429, 0.5603, 0.8215], ["O", 0.1921, 0.3721, 0.6599], ["O", 0.6845, 0.8535, 0.9593], ["O", 0.6443, 0.9126, 0.8465], ["O", 0.8688, 0.5037, 0.7149], ["O", 0.354, 0.2642, 0.7803], ["Y", 0.0807, 0.6386, 0.7426], ["O", 0.8338, 0.1958, 0.6631], ["O", 0.1279, 0.5105, 0.9054], ["O", 0.1488, 0.825, 0.657], ["Y", 0.7651, 0.9861, 0.806], ["O", 0.1202, 0.0174, 0.7595], ["O", 0.6097, 0.5068, 0.7162], ["Y", 0.8757, 0.3649, 0.808], ["O", 0.3363, 0.8379, 0.9093], ["O", 0.4942, 0.0032, 0.9569], ["Ta", 0.5004, 0.3197, 0.6885], ["O", 0.8865, 0.6351, 0.7632], ["O", 0.1157, 0.8199, 0.7119], ["Ta", 0.8612, 0.3629, 0.6866], ["O", 0.0501, 0.403, 0.7111], ["O", 0.2678, 0.6775, 0.7162], ["O", 0.3506, 0.2729, 0.7108], ["O", 0.7993, 0.1748, 0.7761], ["O", 0.5823, 0.7921, 0.7222], ["O", 0.3154, 0.6567, 0.9604], ["Y", 0.2079, 0.6947, 0.8694], ["O", 0.201, 0.3636, 0.8101], ["O", 0.659, 0.3585, 0.9577], ["O", 0.2654, 0.5119, 0.8592]]}, "structure_after_r2scan": {"lattice_angstrom": [[9.567, 5.524, 0.0], [-9.567, 5.524, 0.0], [0.0, 0.0, 45.187]], "sites_fractional": [["Ga", 0.0047, 0.5006, 0.6209], ["Ga", 0.165, 0.8315, 0.617], ["Ga", 0.0044, 0.0014, 0.6215], ["Ga", 0.1706, 0.3345, 0.6202], ["Ga", 0.3349, 0.6673, 0.6199], ["Ga", 0.341, 0.1646, 0.6213], ["Ga", 0.5015, 0.494, 0.6208], ["Ga", 0.67, 0.8369, 0.6211], ["Ga", 0.5031, 0.9986, 0.6225], ["Ga", 0.6703, 0.333, 0.6224], ["Ga", 0.8333, 0.6661, 0.6201], ["Ga", 0.836, 0.17, 0.6221], ["N", 0.1672, 0.6645, 0.6056], ["N", 0.3363, 0.9975, 0.6065], ["N", 0.173, 0.1671, 0.6079], ["N", 0.3387, 0.5014, 0.6066], ["N", 0.5022, 0.8329, 0.6065], ["N", 0.5056, 0.3317, 0.6063], ["N", 0.6665, 0.6662, 0.6073], ["N", 0.839, 0.0047, 0.6077], ["N", 0.668, 0.1667, 0.6075], ["N", 0.8362, 0.5, 0.6075], ["N", 0.9975, 0.8334, 0.6054], ["N", 0.0024, 0.3331, 0.6067], ["Ga", 0.1665, 0.6656, 0.5628], ["Ga", 0.3349, 0.0005, 0.5635], ["Ga", 0.1677, 0.1666, 0.564], ["Ga", 0.3345, 0.5005, 0.5635], ["Ga", 0.5003, 0.8337, 0.5637], ["Ga", 0.5011, 0.3332, 0.5635], ["Ga", 0.6663, 0.6667, 0.5638], ["Ga", 0.8343, 0.0011, 0.5641], ["Ga", 0.6665, 0.1667, 0.5642], ["Ga", 0.8334, 0.4996, 0.5639], ["Ga", 0.9989, 0.8335, 0.5629], ["Ga", 0.9998, 0.3329, 0.5636], ["N", 0.0, 0.5, 0.5493], ["N", 0.1667, 0.8333, 0.5493], ["N", 0.0, 0.0, 0.5493], ["N", 0.1667, 0.3333, 0.5493], ["N", 0.3333, 0.6667, 0.5493], ["N", 0.3333, 0.1667, 0.5493], ["N", 0.5, 0.5, 0.5493], ["N", 0.6667, 0.8333, 0.5493], ["N", 0.5, 0.0, 0.5493], ["N", 0.6667, 0.3333, 0.5493], ["N", 0.8333, 0.6667, 0.5493], ["N", 0.8333, 0.1667, 0.5493], ["Ga", 0.0, 0.5, 0.506], ["Ga", 0.1667, 0.8333, 0.506], ["Ga", 0.0, 0.0, 0.506], ["Ga", 0.1667, 0.3333, 0.506], ["Ga", 0.3333, 0.6667, 0.506], ["Ga", 0.3333, 0.1667, 0.506], ["Ga", 0.5, 0.5, 0.506], ["Ga", 0.6667, 0.8333, 0.506], ["Ga", 0.5, 0.0, 0.506], ["Ga", 0.6667, 0.3333, 0.506], ["Ga", 0.8333, 0.6667, 0.506], ["Ga", 0.8333, 0.1667, 0.506], ["N", 0.1667, 0.6667, 0.4918], ["N", 0.3333, 1.0, 0.4918], ["N", 0.1667, 0.1667, 0.4918], ["N", 0.3333, 0.5, 0.4918], ["N", 0.5, 0.8333, 0.4918], ["N", 0.5, 0.3333, 0.4918], ["N", 0.6667, 0.6667, 0.4918], ["N", 0.8333, 1.0, 0.4918], ["N", 0.6667, 0.1667, 0.4918], ["N", 0.8333, 0.5, 0.4918], ["N", 0.0, 0.8333, 0.4918], ["N", 1.0, 0.3333, 0.4918], ["Ga", 0.1667, 0.6667, 0.4485], ["Ga", 0.3333, 1.0, 0.4485], ["Ga", 0.1667, 0.1667, 0.4485], ["Ga", 0.3333, 0.5, 0.4485], ["Ga", 0.5, 0.8333, 0.4485], ["Ga", 0.5, 0.3333, 0.4485], ["Ga", 0.6667, 0.6667, 0.4485], ["Ga", 0.8333, 1.0, 0.4485], ["Ga", 0.6667, 0.1667, 0.4485], ["Ga", 0.8333, 0.5, 0.4485], ["Ga", 0.0, 0.8333, 0.4485], ["Ga", 1.0, 0.3333, 0.4485], ["N", 0.0, 0.5, 0.4343], ["N", 0.1667, 0.8333, 0.4343], ["N", 0.0, 0.0, 0.4343], ["N", 0.1667, 0.3333, 0.4343], ["N", 0.3333, 0.6667, 0.4343], ["N", 0.3333, 0.1667, 0.4343], ["N", 0.5, 0.5, 0.4343], ["N", 0.6667, 0.8333, 0.4343], ["N", 0.5, 0.0, 0.4343], ["N", 0.6667, 0.3333, 0.4343], ["N", 0.8333, 0.6667, 0.4343], ["N", 0.8333, 0.1667, 0.4343], ["Ga", 0.0, 0.5, 0.391], ["Ga", 0.1667, 0.8333, 0.391], ["Ga", 0.0, 0.0, 0.391], ["Ga", 0.1667, 0.3333, 0.391], ["Ga", 0.3333, 0.6667, 0.391], ["Ga", 0.3333, 0.1667, 0.391], ["Ga", 0.5, 0.5, 0.391], ["Ga", 0.6667, 0.8333, 0.391], ["Ga", 0.5, 0.0, 0.391], ["Ga", 0.6667, 0.3333, 0.391], ["Ga", 0.8333, 0.6667, 0.391], ["Ga", 0.8333, 0.1667, 0.391], ["N", 0.1667, 0.6667, 0.3769], ["N", 0.3333, 1.0, 0.3769], ["N", 0.1667, 0.1667, 0.3769], ["N", 0.3333, 0.5, 0.3769], ["N", 0.5, 0.8333, 0.3769], ["N", 0.5, 0.3333, 0.3769], ["N", 0.6667, 0.6667, 0.3769], ["N", 0.8333, 1.0, 0.3769], ["N", 0.6667, 0.1667, 0.3769], ["N", 0.8333, 0.5, 0.3769], ["N", 0.0, 0.8333, 0.3769], ["N", 1.0, 0.3333, 0.3769], ["H", 0.3333, 1.0, 0.3543], ["H", 0.1667, 0.1667, 0.3543], ["H", 0.3333, 0.5, 0.3543], ["H", 0.5, 0.8333, 0.3543], ["H", 0.6667, 0.6667, 0.3543], ["H", 0.6667, 0.1667, 0.3543], ["H", 0.8333, 0.5, 0.3543], ["H", 0.0, 0.8333, 0.3543], ["H", 1.0, 0.3333, 0.3543], ["Ga", 0.9937, 0.5014, 0.0032], ["Ga", 0.1674, 0.8356, 0.9992], ["Ga", 0.0006, 0.0007, 0.998], ["Ga", 0.1649, 0.3356, 0.0024], ["Ga", 0.3318, 0.6682, 0.0026], ["Ga", 0.3374, 0.1661, 0.9992], ["Ga", 0.4889, 0.4953, 0.0016], ["Ga", 0.6705, 0.8362, 0.9992], ["Ga", 0.4992, 0.0024, 0.9992], ["Ga", 0.6627, 0.3398, 0.9983], ["Ga", 0.8261, 0.6651, 0.9984], ["Ga", 0.834, 0.1674, 0.9997], ["N", 0.1647, 0.6694, 0.0146], ["N", 0.3327, 0.9987, 0.0144], ["N", 0.1686, 0.1683, 0.0128], ["N", 0.3267, 0.5018, 0.0163], ["N", 0.5005, 0.836, 0.0134], ["N", 0.4968, 0.3315, 0.015], ["N", 0.6611, 0.6651, 0.0139], ["N", 0.8369, 0.0023, 0.0142], ["N", 0.6656, 0.1702, 0.0127], ["N", 0.8286, 0.5022, 0.0145], ["N", 0.998, 0.8324, 0.0126], ["N", 0.9975, 0.3349, 0.0151], ["Ga", 0.1666, 0.6678, 0.0578], ["Ga", 0.3335, 0.9998, 0.0573], ["Ga", 0.1671, 0.1662, 0.0569], ["Ga", 0.3328, 0.5002, 0.0586], ["Ga", 0.501, 0.8345, 0.0571], ["Ga", 0.4998, 0.3326, 0.0575], ["Ga", 0.6663, 0.6667, 0.057], ["Ga", 0.8342, 0.0004, 0.0571], ["Ga", 0.6665, 0.1676, 0.0565], ["Ga", 0.8315, 0.5002, 0.0575], ["Ga", 0.9994, 0.833, 0.0564], ["Ga", 0.9992, 0.3329, 0.058], ["N", 0.0, 0.5, 0.0716], ["N", 0.1667, 0.8333, 0.0716], ["N", 0.0, 0.0, 0.0716], ["N", 0.1667, 0.3333, 0.0716], ["N", 0.3333, 0.6667, 0.0716], ["N", 0.3333, 0.1667, 0.0716], ["N", 0.5, 0.5, 0.0716], ["N", 0.6667, 0.8333, 0.0716], ["N", 0.5, 0.0, 0.0716], ["N", 0.6667, 0.3333, 0.0716], ["N", 0.8333, 0.6667, 0.0716], ["N", 0.8333, 0.1667, 0.0716], ["Ga", 0.0, 0.5, 0.115], ["Ga", 0.1667, 0.8333, 0.115], ["Ga", 0.0, 0.0, 0.115], ["Ga", 0.1667, 0.3333, 0.115], ["Ga", 0.3333, 0.6667, 0.115], ["Ga", 0.3333, 0.1667, 0.115], ["Ga", 0.5, 0.5, 0.115], ["Ga", 0.6667, 0.8333, 0.115], ["Ga", 0.5, 0.0, 0.115], ["Ga", 0.6667, 0.3333, 0.115], ["Ga", 0.8333, 0.6667, 0.115], ["Ga", 0.8333, 0.1667, 0.115], ["N", 0.1667, 0.6667, 0.1291], ["N", 0.3333, 1.0, 0.1291], ["N", 0.1667, 0.1667, 0.1291], ["N", 0.3333, 0.5, 0.1291], ["N", 0.5, 0.8333, 0.1291], ["N", 0.5, 0.3333, 0.1291], ["N", 0.6667, 0.6667, 0.1291], ["N", 0.8333, 1.0, 0.1291], ["N", 0.6667, 0.1667, 0.1291], ["N", 0.8333, 0.5, 0.1291], ["N", 0.0, 0.8333, 0.1291], ["N", 1.0, 0.3333, 0.1291], ["Ga", 0.1667, 0.6667, 0.1724], ["Ga", 0.3333, 1.0, 0.1724], ["Ga", 0.1667, 0.1667, 0.1724], ["Ga", 0.3333, 0.5, 0.1724], ["Ga", 0.5, 0.8333, 0.1724], ["Ga", 0.5, 0.3333, 0.1724], ["Ga", 0.6667, 0.6667, 0.1724], ["Ga", 0.8333, 1.0, 0.1724], ["Ga", 0.6667, 0.1667, 0.1724], ["Ga", 0.8333, 0.5, 0.1724], ["Ga", 0.0, 0.8333, 0.1724], ["Ga", 1.0, 0.3333, 0.1724], ["N", 0.0, 0.5, 0.1866], ["N", 0.1667, 0.8333, 0.1866], ["N", 0.0, 0.0, 0.1866], ["N", 0.1667, 0.3333, 0.1866], ["N", 0.3333, 0.6667, 0.1866], ["N", 0.3333, 0.1667, 0.1866], ["N", 0.5, 0.5, 0.1866], ["N", 0.6667, 0.8333, 0.1866], ["N", 0.5, 0.0, 0.1866], ["N", 0.6667, 0.3333, 0.1866], ["N", 0.8333, 0.6667, 0.1866], ["N", 0.8333, 0.1667, 0.1866], ["Ga", 0.0, 0.5, 0.2299], ["Ga", 0.1667, 0.8333, 0.2299], ["Ga", 0.0, 0.0, 0.2299], ["Ga", 0.1667, 0.3333, 0.2299], ["Ga", 0.3333, 0.6667, 0.2299], ["Ga", 0.3333, 0.1667, 0.2299], ["Ga", 0.5, 0.5, 0.2299], ["Ga", 0.6667, 0.8333, 0.2299], ["Ga", 0.5, 0.0, 0.2299], ["Ga", 0.6667, 0.3333, 0.2299], ["Ga", 0.8333, 0.6667, 0.2299], ["Ga", 0.8333, 0.1667, 0.2299], ["N", 0.1667, 0.6667, 0.2441], ["N", 0.3333, 1.0, 0.2441], ["N", 0.1667, 0.1667, 0.2441], ["N", 0.3333, 0.5, 0.2441], ["N", 0.5, 0.8333, 0.2441], ["N", 0.5, 0.3333, 0.2441], ["N", 0.6667, 0.6667, 0.2441], ["N", 0.8333, 1.0, 0.2441], ["N", 0.6667, 0.1667, 0.2441], ["N", 0.8333, 0.5, 0.2441], ["N", 0.0, 0.8333, 0.2441], ["N", 1.0, 0.3333, 0.2441], ["H", 0.3333, 1.0, 0.2666], ["H", 0.1667, 0.1667, 0.2666], ["H", 0.3333, 0.5, 0.2666], ["H", 0.5, 0.8333, 0.2666], ["H", 0.6667, 0.6667, 0.2666], ["H", 0.6667, 0.1667, 0.2666], ["H", 0.8333, 0.5, 0.2666], ["H", 0.0, 0.8333, 0.2666], ["H", 1.0, 0.3333, 0.2666], ["O", 0.001, 0.5114, 0.9616], ["O", 0.6522, 0.4848, 0.887], ["O", 0.0076, 0.4875, 0.6624], ["Y", 0.8586, 0.0211, 0.9278], ["O", 0.4784, 0.9504, 0.7234], ["O", 0.2762, 0.7926, 0.7651], ["O", 0.403, 0.3336, 0.9092], ["Y", 0.3128, 0.853, 0.6882], ["O", 0.7857, 0.2161, 0.7195], ["O", 0.1892, 0.0027, 0.909], ["O", 0.0477, 0.1832, 0.9012], ["O", 0.0486, 0.7714, 0.8048], ["Y", 0.6717, 0.1058, 0.8668], ["O", 0.8228, 0.2993, 0.8946], ["O", 0.1815, 0.8451, 0.9575], ["O", 0.148, 0.2989, 0.7536], ["O", 0.8369, 0.679, 0.6618], ["O", 0.3074, 0.666, 0.6606], ["O", 0.5182, 0.4717, 0.6613], ["Y", 0.5342, 0.3239, 0.8087], ["O", 0.8386, 0.1718, 0.9594], ["Y", 0.0583, 0.923, 0.8634], ["Y", 0.5985, 0.5275, 0.9341], ["O", 0.5067, 0.9797, 0.6626], ["O", 0.3776, 0.6025, 0.7729], ["Y", 0.5874, 0.1202, 0.7568], ["Ta", 0.7072, 0.4629, 0.745], ["O", 0.8485, 0.8016, 0.8363], ["O", 0.7885, 0.5246, 0.8217], ["Ta", 0.4995, 0.2955, 0.8798], ["Ta", 0.4345, 0.7744, 0.7503], ["O", 0.8095, 0.8281, 0.7788], ["Y", 0.8459, 0.4886, 0.8722], ["O", 0.3929, 0.2784, 0.848], ["Ta", 0.3296, 0.985, 0.9309], ["O", 0.6971, 0.3465, 0.6646], ["Y", 0.6753, 0.9997, 0.6928], ["O", 0.11, 0.075, 0.8257], ["Ta", 0.9555, 0.2527, 0.7475], ["O", 0.2305, 0.892, 0.8522], ["O", 0.1458, 0.3444, 0.96], ["O", 0.5514, 0.6728, 0.9078], ["Y", 0.3854, 0.4242, 0.7467], ["O", 0.5169, 0.6035, 0.8297], ["Y", 0.9846, 0.7985, 0.9306], ["O", 0.8734, 0.862, 0.8982], ["Y", 0.5069, 0.8127, 0.9313], ["O", 0.0098, 0.4895, 0.8456], ["O", 0.4345, 0.4586, 0.9636], ["Y", 0.6654, 0.7417, 0.8672], ["O", 0.3333, 0.1318, 0.9587], ["O", 0.6676, 0.008, 0.9091], ["O", 0.5822, 0.2734, 0.7224], ["Ta", 0.8629, 0.7009, 0.803], ["O", 0.372, 0.5238, 0.7049], ["O", 0.4723, 0.1045, 0.7973], ["O", 0.8663, 0.8156, 0.7137], ["Y", 0.6934, 0.2078, 0.9351], ["Ta", 0.155, 0.1926, 0.7933], ["Ta", 0.9946, 0.8255, 0.6812], ["O", 0.5897, 0.4924, 0.7723], ["O", 0.0205, 0.9861, 0.6625], ["Ta", 0.147, 0.5033, 0.9446], ["O", 0.9588, 0.101, 0.7791], ["O", 0.8948, 0.0663, 0.7253], ["O", 0.4911, 0.1366, 0.9028], ["O", 0.8099, 0.6618, 0.9577], ["Y", 0.2913, 0.9026, 0.8068], ["O", 0.8584, 0.1902, 0.8365], ["Y", 0.0533, 0.3281, 0.8669], ["O", 0.3954, 0.1714, 0.6602], ["Y", 0.626, 0.6707, 0.6894], ["O", 0.7009, 0.3397, 0.7754], ["O", 0.562, 0.9044, 0.7772], ["O", 0.0055, 0.6982, 0.8884], ["O", 0.3173, 0.7224, 0.8239], ["Y", 0.2107, 0.2083, 0.9331], ["Ta", 0.215, 0.5038, 0.6872], ["O", 0.9978, 0.4291, 0.7672], ["O", 0.0157, 0.0056, 0.957], ["O", 0.6794, 0.8486, 0.6614], ["Ta", 0.9325, 0.9427, 0.7477], ["O", 0.6382, 0.2821, 0.8507], ["Ta", 0.3384, 0.5636, 0.8213], ["O", 0.1868, 0.3667, 0.6598], ["O", 0.6813, 0.8538, 0.9594], ["O", 0.6488, 0.9122, 0.8474], ["O", 0.8612, 0.4941, 0.7153], ["O", 0.3409, 0.2615, 0.7823], ["Y", 0.0737, 0.6439, 0.7444], ["O", 0.8265, 0.189, 0.6631], ["O", 0.1244, 0.5054, 0.905], ["O", 0.1414, 0.8206, 0.6572], ["Y", 0.7582, 0.9844, 0.8058], ["O", 0.111, 0.0104, 0.7601], ["O", 0.5998, 0.4992, 0.7161], ["Y", 0.8723, 0.364, 0.8075], ["O", 0.3325, 0.8373, 0.9092], ["O", 0.4903, 0.0016, 0.9572], ["Ta", 0.4896, 0.3135, 0.6885], ["O", 0.8698, 0.629, 0.762], ["O", 0.1089, 0.8165, 0.7122], ["Ta", 0.8537, 0.3556, 0.6867], ["O", 0.0383, 0.3834, 0.7102], ["O", 0.2512, 0.666, 0.7167], ["O", 0.3391, 0.2678, 0.7106], ["O", 0.7929, 0.1715, 0.7761], ["O", 0.5744, 0.7847, 0.7221], ["O", 0.3124, 0.6548, 0.9601], ["Y", 0.2, 0.6931, 0.8693], ["O", 0.1841, 0.3609, 0.8134], ["O", 0.6562, 0.3566, 0.958], ["O", 0.2685, 0.5206, 0.8599]]}, "definitions": "The barrier for holes is the channel's valence edge less the insulator's, and that for electrons is the insulator's conduction edge less the channel's. By our own rule, the glass's valence edge passes over one filled level for every 20 anions, which in oxides usually puts it 0.2 to 0.7 eV under the highest, and with nitrogen can put it further. Its conduction edge passes over up to as many empty levels that are spread over fewer than ten atoms.", "run_times": ["r²SCAN and HSE06 on the channel's crystal (4 atoms): 11 s on 16 vCPUs (Intel Xeon).", "melt, quench and vibrations of the glass with PET-MAD, 6 runs (99 atoms): 1,949 to 2,070 s each on 4 vCPUs (AMD EPYC).", "r²SCAN relaxation of the glass in the DFT code, 6 runs (99 atoms): 254 to 506 s each on 16 vCPUs (AMD EPYC).", "levels of the glass in the DFT code, once with HSE06 and twice with dielectric-dependent PBE0, 6 runs (99 atoms): 186 to 446 s each on 16 vCPUs (AMD EPYC, Intel Xeon).", "melt and quench of the insulator on the channel with PET-MAD, 10 runs (281 atoms): 1,383 to 4,446 s each on 16 vCPUs (AMD EPYC).", "r²SCAN relaxation of the stack in the DFT code, 10 runs (371 atoms): 373 to 1,500 s each on 16 vCPUs (AMD EPYC, Intel Xeon)."]}